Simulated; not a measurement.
{"series": "Ions by the loss of H from SiH₃₋ₙMeₙ, in the gas", "what_changes": "the number of H ligands that Me replaces, n", "about": "These values are gathered from the members' own records, and the series may have further members that aren't given here. A pair of members is compared in the methods that have both. The methods disagree on it if two put it in opposite orders, each by more than any stated margin, and it's otherwise too close to tell if one is within that margin. Signs are counted likewise. A percentage is null where the mean size is within the margin. Agreement between methods doesn't show that they're right.", "quantities": [{"quantity": "the threshold at 0 K of dissociative attachment, with the electron on what is lost, in eV", "methods_and_checks": ["A threshold is the least energy that an electron has to bring for the parts at rest, with no barrier or resonance calculated, and a negative one means that the step gives out energy. Single points in PySCF, in a triple-zeta basis with diffuse functions (quadruple zeta for CCSD(T)), on ωB97X-D3(BJ) structures, with a shared spin–orbit shift and, unless the value is vertical, zero-point energy. A member may never have been made. Each ion has the lowest form that any start reached. Other isomers weren't searched for, and may lie lower. Thresholds of attachment aren't checked against measurements."], "members": [{"member": "e⁻ + SiH3 → SiH2 + H⁻", "ωB97M-V": 2.05, "PBE0-D3(BJ)": 2.45, "r²SCAN-D4": 2.54, "B2GP-PLYP-D3(BJ)": 2.44, "CCSD(T)": 2.21}, {"member": "e⁻ + SiH2Me → SiHMe + H⁻", "ωB97M-V": 1.99, "PBE0-D3(BJ)": 2.38, "r²SCAN-D4": 2.45, "B2GP-PLYP-D3(BJ)": 2.38, "CCSD(T)": 2.14}, {"member": "e⁻ + SiHMe2 → SiMe2 + H⁻", "ωB97M-V": 1.91, "PBE0-D3(BJ)": 2.31, "r²SCAN-D4": 2.37, "B2GP-PLYP-D3(BJ)": 2.3, "CCSD(T)": 2.06}], "agreement": {"margin": 0.05, "all methods": {"on_each_member's_sign": {"agree": 3, "disagree": 0}, "on_each_pair's_order": {"agree": 3, "disagree": 0}}, "PBE0-D3(BJ) against ωB97M-V": {"on_each_member's_sign": {"agree": 3, "disagree": 0}, "on_each_pair's_order": {"agree": 3, "disagree": 0}, "mean_difference": 0.397, "mean_absolute_difference_as_percent_of_the_mean_size": 20.0, "mean_absolute_difference_in_changes_between_members_as_percent_of_their_mean_size": 7.1}, "r²SCAN-D4 against ωB97M-V": {"on_each_member's_sign": {"agree": 3, "disagree": 0}, "on_each_pair's_order": {"agree": 3, "disagree": 0}, "mean_difference": 0.47, "mean_absolute_difference_as_percent_of_the_mean_size": 23.7, "mean_absolute_difference_in_changes_between_members_as_percent_of_their_mean_size": 21.4}, "B2GP-PLYP-D3(BJ) against ωB97M-V": {"on_each_member's_sign": {"agree": 3, "disagree": 0}, "on_each_pair's_order": {"agree": 3, "disagree": 0}, "mean_difference": 0.39, "mean_absolute_difference_as_percent_of_the_mean_size": 19.7, "mean_absolute_difference_in_changes_between_members_as_percent_of_their_mean_size": 0.0}, "CCSD(T) against ωB97M-V": {"on_each_member's_sign": {"agree": 3, "disagree": 0}, "on_each_pair's_order": {"agree": 3, "disagree": 0}, "mean_difference": 0.153, "mean_absolute_difference_as_percent_of_the_mean_size": 7.7, "mean_absolute_difference_in_changes_between_members_as_percent_of_their_mean_size": 7.1}}}, {"quantity": "the threshold at 0 K of dissociative ionisation, in eV", "methods_and_checks": ["A threshold is the least energy that an electron has to bring for the parts at rest, with no barrier or resonance calculated, and a negative one means that the step gives out energy. Single points in PySCF, in a triple-zeta basis with diffuse functions (quadruple zeta for CCSD(T)), on ωB97X-D3(BJ) structures, with a shared spin–orbit shift and, unless the value is vertical, zero-point energy. A member may never have been made. Each ion has the lowest form that any start reached. Other isomers weren't searched for, and may lie lower. The check that follows covers only the members that are marked as within it. On 16 measured thresholds of dissociative ionisation (of halomethanes, three hydrides and three carbonyls), ωB97M-V is off by a mean of 0.25 eV (2.1%), which passes the limit of 3% that was set beforehand, as do its trends."], "members": [{"member": "e⁻ + SiH3 → SiH2⁺ + H + 2 e⁻", "ωB97M-V": 11.86, "PBE0-D3(BJ)": 11.96, "r²SCAN-D4": 12.09, "B2GP-PLYP-D3(BJ)": 11.85, "CCSD(T)": 12.03}, {"member": "e⁻ + SiH2Me → SiHMe⁺ + H + 2 e⁻", "ωB97M-V": 11.05, "PBE0-D3(BJ)": 11.12, "r²SCAN-D4": 11.21, "B2GP-PLYP-D3(BJ)": 11.07, "CCSD(T)": 11.25}, {"member": "e⁻ + SiHMe2 → SiMe2⁺ + H + 2 e⁻", "ωB97M-V": 10.42, "PBE0-D3(BJ)": 10.45, "r²SCAN-D4": 10.52, "B2GP-PLYP-D3(BJ)": 10.45, "CCSD(T)": 10.63}], "agreement": {"margin": 0.05, "all methods": {"on_each_member's_sign": {"agree": 3, "disagree": 0}, "on_each_pair's_order": {"agree": 3, "disagree": 0}}, "PBE0-D3(BJ) against ωB97M-V": {"on_each_member's_sign": {"agree": 3, "disagree": 0}, "on_each_pair's_order": {"agree": 3, "disagree": 0}, "mean_difference": 0.0667, "mean_absolute_difference_as_percent_of_the_mean_size": 0.6, "mean_absolute_difference_in_changes_between_members_as_percent_of_their_mean_size": 4.9}, "r²SCAN-D4 against ωB97M-V": {"on_each_member's_sign": {"agree": 3, "disagree": 0}, "on_each_pair's_order": {"agree": 3, "disagree": 0}, "mean_difference": 0.163, "mean_absolute_difference_as_percent_of_the_mean_size": 1.5, "mean_absolute_difference_in_changes_between_members_as_percent_of_their_mean_size": 9.0}, "B2GP-PLYP-D3(BJ) against ωB97M-V": {"on_each_member's_sign": {"agree": 3, "disagree": 0}, "on_each_pair's_order": {"agree": 3, "disagree": 0}, "mean_difference": 0.0133, "mean_absolute_difference_as_percent_of_the_mean_size": 0.2, "mean_absolute_difference_in_changes_between_members_as_percent_of_their_mean_size": 2.8}, "CCSD(T) against ωB97M-V": {"on_each_member's_sign": {"agree": 3, "disagree": 0}, "on_each_pair's_order": {"agree": 3, "disagree": 0}, "mean_difference": 0.193, "mean_absolute_difference_as_percent_of_the_mean_size": 1.7, "mean_absolute_difference_in_changes_between_members_as_percent_of_their_mean_size": 2.8}}}, {"quantity": "the threshold at 0 K of dissociative attachment, with the electron on what remains, in eV", "methods_and_checks": ["A threshold is the least energy that an electron has to bring for the parts at rest, with no barrier or resonance calculated, and a negative one means that the step gives out energy. Single points in PySCF, in a triple-zeta basis with diffuse functions (quadruple zeta for CCSD(T)), on ωB97X-D3(BJ) structures, with a shared spin–orbit shift and, unless the value is vertical, zero-point energy. A member may never have been made. Each ion has the lowest form that any start reached. Other isomers weren't searched for, and may lie lower. Thresholds of attachment aren't checked against measurements."], "members": [{"member": "e⁻ + SiH3 → SiH2⁻ + H", "ωB97M-V": 1.84, "PBE0-D3(BJ)": 1.79, "r²SCAN-D4": 1.84, "B2GP-PLYP-D3(BJ)": 1.92, "CCSD(T)": 1.86}, {"member": "e⁻ + SiH2Me → SiHMe⁻ + H", "ωB97M-V": 2.15, "PBE0-D3(BJ)": 2.12, "r²SCAN-D4": 2.17, "B2GP-PLYP-D3(BJ)": 2.22, "CCSD(T)": 2.16}, {"member": "e⁻ + SiHMe2 → SiMe2⁻ + H", "ωB97M-V": 2.35, "PBE0-D3(BJ)": 2.34, "r²SCAN-D4": 2.38, "B2GP-PLYP-D3(BJ)": 2.4, "CCSD(T)": 2.34}], "agreement": {"margin": 0.05, "all methods": {"on_each_member's_sign": {"agree": 3, "disagree": 0}, "on_each_pair's_order": {"agree": 3, "disagree": 0}}, "PBE0-D3(BJ) against ωB97M-V": {"on_each_member's_sign": {"agree": 3, "disagree": 0}, "on_each_pair's_order": {"agree": 3, "disagree": 0}, "mean_difference": -0.03, "mean_absolute_difference_as_percent_of_the_mean_size": 1.4, "mean_absolute_difference_in_changes_between_members_as_percent_of_their_mean_size": 7.8}, "r²SCAN-D4 against ωB97M-V": {"on_each_member's_sign": {"agree": 3, "disagree": 0}, "on_each_pair's_order": {"agree": 3, "disagree": 0}, "mean_difference": 0.0167, "mean_absolute_difference_as_percent_of_the_mean_size": 0.8, "mean_absolute_difference_in_changes_between_members_as_percent_of_their_mean_size": 5.9}, "B2GP-PLYP-D3(BJ) against ωB97M-V": {"on_each_member's_sign": {"agree": 3, "disagree": 0}, "on_each_pair's_order": {"agree": 3, "disagree": 0}, "mean_difference": 0.0667, "mean_absolute_difference_as_percent_of_the_mean_size": 3.2, "mean_absolute_difference_in_changes_between_members_as_percent_of_their_mean_size": 5.9}, "CCSD(T) against ωB97M-V": {"on_each_member's_sign": {"agree": 3, "disagree": 0}, "on_each_pair's_order": {"agree": 3, "disagree": 0}, "mean_difference": 0.00667, "mean_absolute_difference_as_percent_of_the_mean_size": 0.6, "mean_absolute_difference_in_changes_between_members_as_percent_of_their_mean_size": 5.9}}}]}